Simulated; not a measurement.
{"formula": "KTlIn2Cl4", "space_group": "P2/m", "property": "relaxed structure and formation energy", "method": {"name": "r²SCAN+rVV10", "program": "our DFT code"}, "notes": ["A learned potential took the relaxation's first steps, and DFT finished it. No distortion of lower symmetry was looked for, except any that an order of spins or orbitals brings, so the crystal may be unstable against one.", "The values with spin–orbit coupling rest on a further run, with no atom moved. All the others leave it out. In our tests on six compounds, our DFT code and VASP differed by 0.01 eV per atom on average in the coupling's effect on the formation energy.", "The hull is built from a list of measured and predicted phases of these elements, in the same method. Most of those were relaxed by a learned potential and then loosely by DFT, which in a few left the potential's cell as it was.", "Without spin–orbit coupling, which lowers free atoms of Tl, Pb, Bi and Po, the cohesive energy is too high.", "A label such as In1 counts that element's sites, in the structure's order.", "The formation energy is relative to bcc K, hcp Tl, fcc In and Cl₂ molecules.", "Our list of phases has no other structure of this formula, so none was compared.", "Without spin–orbit coupling, the gap in r²SCAN+rVV10 of a halide of Tl or Pb is typically about 10% too narrow.", "With spin–orbit coupling a gap in r²SCAN+rVV10 is usually too narrow, so it needn't be nearer the real one than the gap without."], "structure": {"cell": {"a": 7.739, "b": 4.439, "c": 7.764, "beta": 109.13}, "sites": [["K", "1a", 0, 0, 0], ["Tl", "1e", 0.5, 0.5, 0], ["In", "1f", 0, 0.5, 0.5], ["In", "1g", 0.5, 0, 0.5], ["Cl", "2m", 0.2446, 0, 0.7523], ["Cl", "2n", 0.2424, 0.5, 0.2441]], "relaxed_in": "r²SCAN+rVV10", "before_relaxation": {"source": "a calculated one from the Alexandria database", "space_group": "P2/m", "cell": {"a": 7.9, "b": 4.555, "c": 7.905, "beta": 109.38}, "sites": [["K", "1a", 0, 0, 0], ["Tl", "1e", 0.5, 0.5, 0], ["In", "1f", 0, 0.5, 0.5], ["In", "1g", 0.5, 0, 0.5], ["Cl", "2m", 0.2451, 0, 0.7511], ["Cl", "2n", 0.2445, 0.5, 0.2468]]}}, "values": {"formation_energy_eV_per_atom": -1.32, "energy_above_hull_meV_per_atom": 86, "cohesive_energy_eV_per_atom": 3.05, "band_gap_eV": 2.05, "gap_is_direct": true, "least_direct_gap_eV": 2.05, "density_g_per_cm3": 4.05, "volume_Å3_per_atom": 31.5, "magnetic_order": "none", "formation_energy_with_spin_orbit_eV_per_atom": -1.294, "band_gap_with_spin_orbit_eV": 1.9, "least_direct_gap_with_spin_orbit_eV": 1.9, "dimensions_of_bonding": 3, "is_polar": false, "nearest_neighbours_Å": {"K–Cl": 3.11, "In–Cl": 3.15, "Tl–Cl": 3.17}, "neighbours": {"K": "6 Cl (2 at 3.11 and 4 at 3.12 Å) [KCl₆ octahedron]", "Tl": "6 Cl at 3.17 Å [TlCl₆ octahedron]", "In1": "6 Cl at 3.15 Å [InCl₆ octahedron]", "In2": "6 Cl (4 at 3.20 and 2 at 3.21 Å) [InCl₆ octahedron]", "Cl1": "1 K at 3.11 Å, 3 In (2 at 3.15 and 1 at 3.21 Å) and 2 Tl at 3.17 Å", "Cl2": "2 K at 3.12 Å, 3 In (1 at 3.15 and 2 at 3.20 Å) and 1 Tl at 3.17 Å"}, "lowest_mixture_of_other_formulas": [{"formula": "K3InCl6", "space_group": "P2_1/c", "share_of_atoms": 0.417, "formation_energy_eV_per_atom": -2.017, "structure_is_from": "the Materials Project"}, {"formula": "Tl3InCl6", "space_group": "P4_2/m", "share_of_atoms": 0.417, "formation_energy_eV_per_atom": -1.358, "structure_is_by_analogy": true}, {"formula": "In", "share_of_atoms": 0.167}], "energy_above_that_mixture_meV_per_atom": 86}, "notes_on_the_results": {"notes": ["Through its 6 Cl, Tl shares edges with 2 Tl and 6 In, and corners with 6 In. Through its 6 Cl, In1 shares edges with 2 Tl and 6 In, and corners with 6 Tl. Through its 6 Cl, In2 shares edges with 4 Tl and 6 In. That count leaves out K.", "No moments survive from a start with parallel spins.", "The band gap is direct, at the zone-boundary point k = (0.5, 0.5, −0.5). Here k is in the reciprocal axes of the conventional cell."], "on_the_method": {"known_error": "On compounds with a large volume per atom in our tests, it missed measured formation enthalpies by 0.06 eV per atom and volumes by 1.7% on average. Its competing phases and elements may have used any of our builds. Put on one zero, their energies agreed within 0.13 meV per atom in nine of ten, but about one magnetic run in fifty ended in another state."}}, "run_times": {"relaxation_and_ground_state": ["The learned potential PET-MAD, first guess at the structure, which DFT may not use (8 atoms): 7 s on 4 vCPUs (AMD EPYC).", "Our DFT code, r²SCAN+rVV10 single point, 2 runs (8 atoms, 32 k-points): 13 s and 14 s (spin-polarised) on 4 vCPUs (Intel Xeon).", "Our DFT code, r²SCAN+rVV10 relaxation (8 atoms, 32 k-points, 6 steps): 20 s on 4 vCPUs (Intel Xeon).", "Our DFT code, r²SCAN+rVV10 relaxation (8 atoms, 144 k-points, 4 steps): 21 s on 16 vCPUs (Intel Xeon).", "Our DFT code, r²SCAN+rVV10 single point with band energies (8 atoms, 36 k-points, bands at 94 k-points): 10 s on 16 vCPUs (Intel Xeon).", "Our DFT code, r²SCAN+rVV10 single point with band energies (8 atoms, 36 k-points, bands at 30 k-points): 18 s on 4 vCPUs (Intel Xeon).", "Our DFT code, r²SCAN+rVV10+SOC single point with band energies, 2 runs (8 atoms, 32 k-points): 7 s (bands at 12 k-points) and 13 s (with a search for the band edges over many further k-points) on 16 vCPUs (Intel Xeon).", "Together these used 18 vCPU-minutes."]}}